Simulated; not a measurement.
{"formula": "CuAl2Se4", "space_group": "P-42m", "property": "plasma frequency and Fermi velocity", "method": {"name": "r²SCAN", "program": "The DFT code and BoltzTraP2 26.3.1", "known_error": "In our tests on 28 metals, its plasma frequencies missed the measured ones by 13% in the median and were mostly too high, most of all in the magnets Fe and FeSn, at 1.7 and 2.6 times the measured."}, "notes": ["BoltzTraP2 interpolated the bands from 135 irreducible k-points. The sums over the Fermi surface are at 300 K, without spin–orbit coupling. The plasma frequency is Drude's, unscreened. All electrons are taken to have one mean free path λ, which isn't calculated. Correlations that make electrons heavier are left out."], "values": {"plasma_frequency_eV": 2.52, "rms_fermi_velocity_1e5_m_per_s": 3.06, "resistivity_times_mean_free_path_1e-16_ohm_m2": 25.2, "lowest_plasma_frequency_eV": 1.23, "highest_plasma_frequency_eV": 2.96, "resistivity_times_mean_free_path_along_best_axis_1e-16_ohm_m2": 19.4, "resistivity_times_mean_free_path_along_worst_axis_1e-16_ohm_m2": 63.9}, "structure": {"cell": {"a": 5.294, "c": 5.841}, "sites": [["Cu", "1a", 0, 0, 0], ["Al", "2f", 0.5, 0, 0.5], ["Se", "4n", 0.261, 0.261, 0.2435]], "relaxed_in": "r²SCAN", "starting_structure": "a calculated one from the Alexandria database"}, "ground_state": {"method": "r²SCAN", "program": "dft", "energy_above_hull_meV_per_atom": 43, "magnetic_order": "none"}, "notes_on_the_results": {"notes": ["The plasma frequency is 2.96 eV in the ab plane and 1.23 along c, with a root mean square of 2.52. On their own k-mesh, these sums have 0.61 states per eV and atom at the Fermi level.", "The resistivity times λ is 19.4 × 10⁻¹⁶ Ω m² in the ab plane and 63.9 along c, with a harmonic mean of 25.2."]}, "run_times": {"this_property": ["r²SCAN single point with band energies, 2 runs (7 atoms, 288 k-points): 29 s (bands at 60 k-points) and 33 s (bands at 135 k-points) on 4 vCPUs (Intel Xeon).", "r²SCAN single point with band energies (7 atoms, 288 k-points, bands at 320 k-points): 10 s on 16 vCPUs (AMD EPYC).", "BoltzTraP2, band interpolation and Boltzmann transport, 2 runs (7 atoms, 3 bands): 2 s (60 irreducible k-points) and 2 s (135 irreducible k-points) on 4 vCPUs (Intel Xeon).", "Together these used 7.1 vCPU-minutes."]}}